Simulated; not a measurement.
{"formula": "CaIrSn2", "space_group": "Cmcm", "property": "phonon spectrum", "method": {"name": "harmonic phonons by finite displacements in r²SCAN", "program": "The DFT code for the forces and phonopy 4.13 for the interpolation, with our own scripts for the force constants and sums", "known_error": "In our tests on crystals that r²SCAN makes metals without moments, the entropy at 298 K was typically 2% from the measured one and at worst 13% too low (13 crystals), the highest optical frequency at Γ, without any longitudinal shift, typically 4% and at worst 14% (14), and the zone's boundary wasn't tested."}, "notes": ["The force constants are from frozen waves at 12 distinct wavevectors, on a superlattice that is at least 15 Å across.", "The electrons are smeared by 0.15 eV, which weakens any anomaly that comes from the Fermi surface.", "The sums over the modes are given whether or not the crystal survives to each temperature, and leave out anharmonicity, thermal expansion and the electrons' part.", "The k-points can move a metal's low modes far: in our tests a denser mesh raised one by half in one metal, and made a large imaginary one real in another.", "An instability that the Fermi surface causes between the calculated wavevectors could be missed, as could a weak one to a uniform strain.", "The Debye temperature is that of a Debye spectrum with the same mean frequency, and can lie far from the usual one, which rests on the sound waves.", "The dispersion's lines are in the reciprocal axes of the conventional cell, and run from Γ up to the wave that doubles the primitive cell. A point with * is interpolated, which is least sure for the lowest branches, and can make a real mode imaginary.", "Wavevectors q are in the reciprocal axes of the conventional cell. After ≡ comes the shortest equivalent one.", "The values leave out spin–orbit coupling."], "structure": {"cell": {"a": 4.328, "b": 10.851, "c": 7.579}, "sites": [["Ca", "4c", 0, 0.0676, 0.25], ["Ir", "4c", 0, 0.7884, 0.25], ["Sn", "8f", 0, 0.3549, 0.0469]], "relaxed_in": "r²SCAN", "starting_structure": "a calculated one from the Materials Project"}, "values": {"has_imaginary_modes": false, "highest_frequency_cm-1": 212, "optical_frequencies_at_gamma_cm-1": [73, 80, 93, 101, 110, 120, 121, 129, 133, 139, 142, 146, 156, 164, 165, 176, 182, 182, 186, 188, 205], "frequencies_at_zone_boundary_cm-1": {"q = (0, 0, 1/2)": [46, 46, 58, 58, 78, 78, 106, 106, 115, 115, 129, 129, 136, 136, 155, 155, 161, 161, 178, 178, 188, 188, 197, 197], "q = (1, 0, 0) ≡ (0, 1, 0)": [48, 49, 73, 75, 81, 86, 87, 101, 120, 128, 132, 139, 140, 144, 147, 147, 154, 168, 170, 174, 185, 188, 193, 212], "q = (1, 0, 1/2) ≡ (0, 1, 1/2)": [65, 65, 65, 65, 79, 79, 111, 111, 112, 112, 127, 127, 141, 141, 153, 153, 155, 155, 181, 181, 182, 182, 206, 206], "q = (1/2, 1/2, 1/2)": [68, 68, 78, 78, 95, 95, 96, 96, 117, 117, 122, 122, 133, 133, 147, 147, 177, 177, 180, 180, 195, 195, 199, 199], "q = (1/2, 1/2, 0)": [68, 70, 76, 77, 90, 94, 103, 106, 111, 119, 119, 131, 136, 139, 147, 152, 155, 163, 178, 188, 188, 200, 203, 206]}, "dispersion_cm-1": {"(ζ, 0, 0)": {"ζ = 0": [0, 0, 0, 73, 80, 93, 101, 110, 120, 121, 129, 133, 139, 142, 146, 156, 164, 165, 176, 182, 182, 186, 188, 205], "ζ = 1/4*": [40, 53, 71, 78, 90, 93, 94, 104, 107, 119, 121, 121, 136, 138, 154, 157, 163, 170, 170, 185, 191, 195, 198, 199], "ζ = 1/2*": [68, 72, 74, 76, 90, 98, 99, 104, 111, 120, 123, 127, 136, 141, 147, 152, 153, 164, 177, 184, 189, 199, 205, 206], "ζ = 3/4*": [60, 67, 74, 86, 90, 92, 94, 97, 111, 120, 121, 123, 132, 138, 146, 159, 159, 163, 173, 187, 188, 189, 196, 212], "ζ = 1": [48, 49, 73, 75, 81, 86, 87, 101, 120, 128, 132, 139, 140, 144, 147, 147, 154, 168, 170, 174, 185, 188, 193, 212]}, "(0, ζ, 0)": {"ζ = 0": [0, 0, 0, 73, 80, 93, 101, 110, 120, 121, 129, 133, 139, 142, 146, 156, 164, 165, 176, 182, 182, 186, 188, 205], "ζ = 1/4*": [16, 17, 28, 74, 79, 93, 99, 109, 121, 121, 131, 135, 138, 142, 146, 155, 160, 168, 174, 180, 183, 188, 188, 206], "ζ = 1/2*": [31, 33, 52, 76, 77, 90, 95, 106, 120, 123, 135, 136, 138, 141, 147, 154, 155, 171, 172, 177, 184, 188, 190, 208], "ζ = 3/4*": [43, 44, 69, 74, 80, 87, 90, 102, 120, 125, 133, 140, 140, 142, 147, 148, 154, 169, 171, 175, 185, 188, 192, 210], "ζ = 1": [48, 49, 73, 75, 81, 86, 87, 101, 120, 128, 132, 139, 140, 144, 147, 147, 154, 168, 170, 174, 185, 188, 193, 212]}, "(0, 0, ζ)": {"ζ = 0": [0, 0, 0, 73, 80, 93, 101, 110, 120, 121, 129, 133, 139, 142, 146, 156, 164, 165, 176, 182, 182, 186, 188, 205], "ζ = 1/8*": [13, 16, 20, 71, 79, 94, 102, 108, 119, 120, 129, 133, 136, 148, 148, 151, 159, 167, 179, 181, 182, 185, 190, 204], "ζ = 1/4*": [25, 31, 39, 67, 76, 97, 100, 108, 115, 120, 126, 129, 140, 145, 152, 154, 154, 167, 180, 182, 183, 184, 193, 202], "ζ = 3/8*": [36, 46, 51, 67, 69, 91, 101, 109, 114, 120, 122, 130, 139, 140, 149, 159, 159, 162, 178, 180, 186, 188, 195, 200], "ζ = 1/2": [46, 46, 58, 58, 78, 78, 106, 106, 115, 115, 129, 129, 136, 136, 155, 155, 161, 161, 178, 178, 188, 188, 197, 197]}}, "density_of_states": {"bin_width_cm-1": 20, "percent_of_modes": [0, 1, 4, 12, 10, 13, 15, 14, 8, 17, 5]}, "mean_frequency_cm-1": 132, "mean_frequency_by_element_cm-1": {"Ca": 166, "Ir": 106, "Sn": 128}, "debye_temperature_of_the_mean_frequency_K": 253, "widest_gap_cm-1": 0, "zero_point_energy_meV_per_atom": 24.5, "vibrational_free_energy_meV_per_atom": {"50 K": 24, "100 K": 19, "200 K": -4, "298 K": -39, "600 K": -189, "1000 K": -448}, "vibrational_entropy_J_per_K_mol_atoms": {"50 K": 4.7, "100 K": 14.5, "200 K": 29.1, "298 K": 38.5, "600 K": 55.6, "1000 K": 68.3}, "isochoric_heat_capacity_J_per_K_mol_atoms": {"50 K": 9.5, "100 K": 18.4, "200 K": 23.0, "298 K": 24.0, "600 K": 24.7, "1000 K": 24.9}, "isochoric_specific_heat_at_298_K_J_per_g_K": 0.205, "mean_on_site_force_constant_N_per_m": {"Ca": 68, "Ir": 145, "Sn": 127}, "rms_displacement_along_one_axis_at_298_K_Å": {"Ca": 0.098, "Ir": 0.077, "Sn": 0.081}, "rms_displacement_along_one_axis_at_0_K_Å": {"Ca": 0.053, "Ir": 0.031, "Sn": 0.036}, "rms_displacement_by_axis_at_298_K_Å": {"Ca": {"a": 0.097, "b": 0.089, "c": 0.106}, "Ir": {"a": 0.073, "b": 0.08, "c": 0.077}, "Sn": {"a": 0.078, "b": 0.089, "c": 0.075}}}, "ground_state": {"method": "r²SCAN", "program": "dft", "energy_above_hull_meV_per_atom": 0, "magnetic_order": "none"}, "notes_on_the_results": {"notes": ["The zone's boundary is listed only where a wave doubles the cell. The softest mode there has 54% of its kinetic energy on Sn and 40% on Ir, and moves the atoms mostly along b.", "The spectrum has no gap wider than 6 cm⁻¹."]}, "run_times": {"this_property": ["r²SCAN single point (8 atoms, 576 k-points): 30 s on 4 vCPUs (AMD EPYC).", "r²SCAN single point, 64 runs: from 24 s (8 atoms, 576 k-points) to 4.4 min (48 atoms, 96 k-points) on 16 vCPUs (AMD EPYC), summing to 2.0 h.", "phonopy, phonon spectrum and thermal properties from given force constants (8 atoms): 2 s on 4 vCPUs (AMD EPYC).", "phonopy, phonon density of states from given force constants (8 atoms): 2 s on 4 vCPUs (AMD EPYC).", "phonopy, phonon dispersion from given force constants (8 atoms): 2 s on 4 vCPUs (AMD EPYC).", "Together these used 32 vCPU-hours."]}}